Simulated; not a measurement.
{"material": "amorphous Ge₄₄Te₅₀Se₆", "nominal_atomic_percent": {"Ge": 44.0, "Se": 6.0, "Te": 50.0}, "how_its_cells_were_made": "A learned potential (a NEP) cooled 6 melts of about 100 atoms (starting temperature 1200 K) at 0.7 to 6.3 K/ps, under 0.3 GPa, and another, PET-MAD, annealed them. VASP, in r²SCAN+rVV10 without spin, then relaxed each glass's atoms and volume at 0 K. The melts were cooled under a load, which was chosen to bring six trial glasses near their measured densities. So fast a quench leaves more disorder than a real glass has, and the composition may really crystallise or unmix.", "cell": "Number 4 of 6. One cell's values scatter about the glass's.", "atoms_in_the_cell": {"Ge": 44, "Se": 6, "Te": 50}, "structure": {"method": "A learned potential's quench, last relaxed in r²SCAN+rVV10 by our DFT code.", "cubic_cell_side_angstrom": 14.505, "positions_angstrom": {"Ge": [[0.68, 5.13, 11.34], [1.79, 8.98, 7.08], [0.95, 3.44, 13.45], [0.91, 12.09, 4.53], [5.92, 14.04, 10.21], [11.52, 12.96, 9.21], [10.84, 3.2, 13.53], [3.22, 8.09, 4.31], [13.33, 12.72, 3.22], [8.09, 2.42, 6.16], [12.31, 13.35, 5.48], [10.54, 6.29, 7.18], [9.55, 11.56, 6.11], [9.07, 2.34, 10.64], [10.56, 4.81, 4.04], [0.39, 5.1, 7.72], [13.26, 6.11, 14.03], [5.31, 5.48, 7.99], [7.09, 10.87, 3.16], [9.08, 13.53, 13.45], [7.07, 12.51, 0.33], [4.89, 6.21, 3.53], [6.34, 6.01, 11.58], [3.59, 13.08, 7.7], [12.31, 2.72, 6.36], [5.7, 3.61, 0.26], [3.2, 7.78, 10.8], [3.89, 11.15, 9.56], [11.23, 8.75, 11.23], [7.2, 14.02, 8.06], [4.79, 2.12, 5.92], [3.75, 0.76, 1.41], [7.26, 8.17, 5.44], [2.95, 2.45, 8.77], [12.95, 5.68, 4.07], [12.32, 0.14, 13.87], [0.11, 10.26, 10.83], [9.54, 9.21, 0.87], [1.28, 0.11, 0.94], [12.0, 12.09, 12.9], [2.04, 4.76, 1.08], [4.93, 3.66, 3.92], [3.16, 11.7, 1.54], [0.65, 8.63, 1.63]], "Se": [[7.15, 13.19, 2.64], [7.06, 7.11, 3.17], [6.03, 2.97, 7.81], [9.91, 13.65, 5.08], [6.98, 10.08, 0.86], [14.22, 3.91, 5.52]], "Te": [[9.3, 9.7, 4.18], [10.59, 11.71, 0.71], [13.21, 3.65, 0.54], [1.23, 11.78, 7.2], [5.4, 8.3, 12.33], [1.22, 6.4, 3.08], [4.52, 12.74, 14.08], [0.17, 9.57, 4.21], [14.47, 8.35, 9.08], [13.23, 9.69, 13.03], [4.28, 8.78, 8.41], [2.41, 1.16, 6.42], [4.26, 4.89, 10.46], [13.83, 0.78, 2.58], [9.32, 8.09, 12.98], [2.53, 10.47, 11.81], [6.32, 14.46, 5.63], [10.76, 2.2, 4.29], [9.25, 7.89, 8.85], [0.79, 12.05, 0.56], [11.58, 1.4, 11.51], [6.82, 2.59, 2.39], [3.31, 14.48, 10.15], [9.37, 1.04, 8.25], [6.15, 11.52, 10.93], [12.31, 7.61, 5.81], [10.17, 11.4, 11.05], [11.98, 11.14, 7.11], [3.39, 9.12, 1.68], [8.48, 5.49, 10.09], [2.61, 2.8, 3.01], [4.48, 5.88, 0.86], [1.19, 6.99, 13.63], [2.97, 5.26, 6.6], [0.56, 0.81, 12.97], [7.8, 11.46, 8.05], [14.01, 12.74, 10.3], [11.99, 7.48, 1.45], [0.37, 2.87, 9.44], [13.31, 0.52, 7.34], [11.57, 4.22, 8.46], [8.55, 5.23, 5.81], [7.14, 0.95, 11.98], [12.45, 5.62, 11.61], [5.36, 10.15, 4.98], [7.63, 4.54, 13.35], [9.75, 1.19, 0.65], [9.93, 5.52, 1.58], [3.84, 2.23, 13.55], [3.31, 13.0, 3.79]]}}, "density": {"method": "The volume that VASP's r²SCAN+rVV10 gave after the learned potential's quench.", "known_error": "It was about 4% under the measured density in 32 chalcogenide glasses and films.", "g_per_cm3": 5.47}, "thermal_conductivity": {"method": "Calculated by the harmonic theory of Allen and Feldman, in r²SCAN+rVV10 without spin, by our plane-wave PAW DFT code. That relaxed the cell's atoms again at its volume, to 0.003 eV/Å, and found its force constants by perturbation theory, at 300 eV and Γ. They were interpolated to 4×4×4 wavevectors. The long-ranged forces of the Born charges are left out in this cell, where the filled and empty levels at that k-point, which may be a defect's, lie within 0.5 eV, and the levels there are smeared by 0.05 eV. A mode's diffusivity sums its couplings to the others by the heat flux, and we gave that sum's delta function a Gaussian's standard deviation of 0.32 meV, which is four spacings of the lower half of the modes. The modes have Bose–Einstein statistics, and the structure is frozen at every temperature. Anharmonicity, the long free paths of sound waves, any electrons' heat and a film's interfaces are left out.", "known_error": "It usually reads low, and it failed its check on changes. For about 35 chalcogenide glasses and films at room temperature, it gave a median of about 0.75 of the measured value, and 0.6 to 1.15 for eight in ten. Most bulk selenides read about 0.7, as did Ge₂Sb₂Te₅, the best-measured film, while one laboratory's films and two Te-rich glasses mostly read high. It followed the changes among bulk Ge–Ga–Se glasses, but among like tellurides it did worse than assuming none. Other temperatures are unchecked, and many such glasses soften or crystallise below 600 K.", "at_300_k_w_per_m_k": 0.158, "along_x_y_and_z_at_300_k_w_per_m_k": [0.162, 0.167, 0.145], "by_temperature_w_per_m_k": {"100 K": 0.147, "150 K": 0.154, "200 K": 0.156, "250 K": 0.157, "300 K": 0.158, "400 K": 0.159, "500 K": 0.159, "600 K": 0.159}}, "notes_on_the_results": {"remarks": ["4 of the 6 melts showed Bragg peaks at first, and ended amorphous only when cooled again, faster."]}, "run_times": ["r²SCAN+rVV10 relaxation, perturbation theory and Allen–Feldman sums in our DFT code (100 atoms): 971 s on 16 vCPUs (AMD EPYC)."]}